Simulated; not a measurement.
{"formula": "Sr7Mn4O13", "space_group": "P2_1/c", "property": "dielectric response", "method": {"name": "r²SCAN+U (U = 1.7 eV on Mn) finite displacements for the vibrations and the Born charges, by forces and Berry phases, and HSE06 perturbation theory for the electronic permittivity, at 0 K, in its magnetic order", "program": "dft", "known_error": "In our tests of this method on magnetic insulators in which HSE06 gave a value, most of them with a U, the electronic permittivity was typically 5% from the measured one (12 crystals, whose mean errors reached 10%), and the static one typically 7% (15, many measured at room temperature, whose mean errors reached 21%)."}, "notes": ["Perturbation theory here doesn't take r²SCAN with spin, so the electronic permittivity is HSE06's, on the same structure.", "The indices and the reflectance, at normal incidence, hold well below the gap and above the vibrations, and the polarisability is by Clausius and Mossotti's relation. A single permittivity is a mean over directions, and the single index and the reflectance follow from the mean electronic permittivity. The principal indices are listed lowest first, and the birefringence is their spread.", "Tensors have x along a and y in the plane of a and b, and a Born tensor is that of the atom at its site's listed position, with a row for each direction of the field. An element's sites are numbered in the structure's order.", "The listed frequencies are harmonic, at Γ and transverse, with each degenerate set given once. Stability away from Γ wasn't calculated.", "The remaining notes are on the crystal's structure and ground state.", "In our tests on oxides, the gap in r²SCAN with a U missed measured ones by 0.5 eV on average, and was about as often too wide as too narrow.", "r²SCAN+U can choose the wrong magnetic order, or give one to a crystal that really has none."], "structure": {"cell": {"a": 6.864, "b": 9.801, "c": 10.085, "beta": 94.28}, "sites": [["Sr", "2a", 0, 0, 0], ["Sr", "4e", 0.1634, 0.1407, 0.3017], ["Sr", "4e", 0.336, 0.011, 0.6616], ["Sr", "4e", 0.4938, 0.1782, 0.0372], ["Mn", "4e", 0.0747, 0.6649, 0.9236], ["Mn", "4e", 0.2688, 0.6768, 0.7203], ["O", "2c", 0, 0, 0.5], ["O", "4e", 0.0046, 0.6064, 0.7275], ["O", "4e", 0.1608, 0.2461, 0.544], ["O", "4e", 0.1727, 0.6733, 0.3331], ["O", "4e", 0.3386, 0.5904, 0.9157], ["O", "4e", 0.3453, 0.5281, 0.6222], ["O", "4e", 0.4974, 0.2284, 0.2993]], "relaxed_in": "r²SCAN+U (U = 1.7 eV on Mn)", "starting_structure": "a calculated one from the Materials Project"}, "values": {"static_permittivity": 14.7, "electronic_permittivity": 4.01, "ionic_permittivity": 10.7, "refractive_index": 2.0, "principal_refractive_indices": [1.96, 1.97, 2.075], "birefringence": 0.115, "reflectance_below_the_gap": 0.111, "electronic_polarisability_Å3_per_formula_unit": 40.4, "static_permittivity_tensor": [[13.1, 0, -0.1], [0, 14.6, 0], [-0.1, 0, 16.3]], "electronic_permittivity_tensor": [[4.08, 0, -0.23], [0, 3.88, 0], [-0.23, 0, 4.06]], "born_charges_e": [{"site": "Sr1", "mean": 2.63, "tensor": [[1.98, -0.44, 0.41], [-0.35, 2.9, -0.01], [0.38, -0.05, 3.01]]}, {"site": "Sr2", "mean": 2.48, "tensor": [[2.5, -0.16, -0.03], [-0.09, 2.58, -0.23], [-0.02, -0.17, 2.38]]}, {"site": "Sr3", "mean": 2.63, "tensor": [[2.95, 0.11, 0.14], [0.1, 2.61, -0.06], [0.15, -0.06, 2.35]]}, {"site": "Sr4", "mean": 2.54, "tensor": [[2.82, 0.21, -0.16], [0.21, 2.27, 0.1], [-0.23, 0.02, 2.52]]}, {"site": "Mn1", "mean": 2.79, "tensor": [[3.15, -0.01, -0.86], [-0.06, 2.85, -0.55], [-0.92, -0.73, 2.37]]}, {"site": "Mn2", "mean": 2.54, "tensor": [[2.92, 0.21, -0.72], [0.37, 2.32, 0.41], [-0.87, 0.56, 2.39]]}, {"site": "O1", "mean": -2.25, "tensor": [[-1.58, 0.99, 0.5], [0.81, -3.4, -0.97], [0.47, -1.08, -1.76]]}, {"site": "O2", "mean": -2.22, "tensor": [[-2.26, -0.36, 0.03], [-0.41, -1.81, -0.19], [0.15, -0.19, -2.57]]}, {"site": "O3", "mean": -2.21, "tensor": [[-3.03, -0.5, 0.25], [-0.59, -1.92, 0.04], [0.22, -0.02, -1.7]]}, {"site": "O4", "mean": -2.1, "tensor": [[-1.79, -0.06, 0.36], [-0.01, -2.31, -0.03], [0.47, -0.15, -2.19]]}, {"site": "O5", "mean": -2.26, "tensor": [[-2.66, 0.42, 0.04], [0.33, -1.83, 0.26], [0.13, 0.22, -2.28]]}, {"site": "O6", "mean": -2.18, "tensor": [[-1.84, 0.44, 0.37], [0.44, -2.61, -0.5], [0.36, -0.52, -2.09]]}, {"site": "O7", "mean": -2.22, "tensor": [[-2.94, -0.68, 0.13], [-0.73, -1.9, 0.1], [0.14, 0.14, -1.8]]}], "infrared_active_frequencies_cm-1": [73, 74, 84, 89, 94, 99, 102, 108, 109, 114, 118, 124, 125, 130, 132, 141, 142, 145, 152, 154, 157, 158, 162, 163, 171, 173, 181, 184, 191, 196, 206, 208, 218, 232, 237, 238, 244, 256, 262, 272, 277, 288, 290, 299, 308, 312, 317, 356, 358, 368, 370, 377, 395, 397, 407, 413, 430, 432, 439, 445, 451, 454, 470, 486, 497, 513, 546, 570, 579, 608, 625, 636, 642, 740, 754], "permittivity_that_each_adds": [0.0, 0.03, 0.01, 0.6, 0.01, 0.25, 0.23, 0.28, 0.01, 0.35, 0.56, 0.47, 0.39, 0.03, 0.02, 0.02, 0.33, 0.14, 0.16, 0.58, 0.17, 0.02, 0.46, 0.07, 0.28, 0.05, 0.05, 0.32, 0.25, 0.2, 0.4, 0.0, 0.51, 0.2, 0.0, 0.3, 0.0, 0.01, 0.09, 0.02, 0.01, 0.01, 0.16, 0.01, 0.03, 0.0, 0.03, 0.09, 0.25, 0.06, 0.05, 0.36, 0.0, 0.06, 0.2, 0.06, 0.01, 0.01, 0.01, 0.0, 0.09, 0.03, 0.52, 0.0, 0.02, 0.0, 0.01, 0.23, 0.21, 0.07, 0.02, 0.0, 0.09, 0.05, 0.02], "other_optical_frequencies_cm-1": [85, 85, 86, 96, 96, 108, 108, 114, 120, 122, 129, 136, 137, 143, 149, 160, 167, 171, 174, 178, 180, 183, 190, 199, 217, 222, 224, 227, 242, 252, 256, 261, 265, 270, 280, 293, 300, 309, 311, 317, 335, 337, 345, 351, 381, 382, 403, 404, 409, 424, 430, 451, 453, 468, 491, 511, 514, 517, 536, 557, 574, 603, 612, 635, 661, 665], "highest_polar_longitudinal_frequency_cm-1": 770}, "ground_state": {"method": "r²SCAN+U", "program": "dft", "energy_above_hull_meV_per_atom": 25, "magnetic_order": "antiferromagnetic"}, "notes_on_the_results": {"notes": ["Of the 10.7 that the ions add to the mean permittivity, 0.60 comes from the vibration at 89 cm⁻¹ (kinetic energy 79% Sr and 13% O). The polar vibrations' mean frequency, weighted by what each adds and taken over inverse squares, is 155 cm⁻¹.", "The lowest optical vibration's kinetic energy is 84% Sr, and the highest one's 92% O.", "The structure's symmetry forbids piezoelectricity.", "For comparison, the crystal was relaxed again and calculated wholly in PBEsol, with a U of 3.9 eV on Mn. Its volume there is 1.6% smaller. Its gap on the k-mesh is then 2.24 eV. That gives a mean electronic permittivity of 4.64 and a static one of 16.4, with the lowest vibration at 68 cm⁻¹. That relaxation, and any run in PBEsol with phonons or Berry phases, count in this record's times, but not in its values."]}, "run_times": {"this_property": ["r²SCAN+U finite-difference Γ-point phonons with their ground state (48 atoms, 24 k-points, spin-polarised): 68 min on 16 vCPUs (AMD EPYC).", "r²SCAN+U single point with Berry-phase polarisation, 73 runs (48 atoms, 45 k-points, spin-polarised): 66 s to 2.1 min each on 16 vCPUs (AMD EPYC), summing to 1.9 h.", "HSE06 single point (48 atoms, 12 k-points, spin-polarised): 29 min on 16 vCPUs (AMD EPYC).", "HSE06 DFPT permittivity and Born charges with their ground state (48 atoms, 12 k-points, further k-points of its own for the field's response, spin-polarised): 27 min on 32 vCPUs (AMD EPYC).", "PBEsol+U single point, 3 runs (48 atoms, spin-polarised): from 20 s (16 k-points) to 62 s (60 k-points) on 16 vCPUs (AMD EPYC), summing to 1.7 min.", "PBEsol+U search for the lowest filling of the orbitals (48 atoms, 4 k-points, spin-polarised, light settings): 54 s on 4 vCPUs (AMD EPYC).", "PBEsol+U relaxation (48 atoms, 16 k-points, spin-polarised, 6 steps): 49 s on 16 vCPUs (AMD EPYC).", "PBEsol+U single point with band energies, 2 runs (48 atoms, 60 k-points, spin-polarised): 80 s (bands at 16 k-points) and 2.0 min (bands at 47 k-points) on 16 vCPUs (AMD EPYC).", "PBEsol+U DFPT Γ-point phonons, permittivity and Born charges with their ground state (48 atoms, 24 k-points, further k-points of its own for the field's response, spin-polarised): 27 min on 16 vCPUs (AMD EPYC).", "Together these used 79 vCPU-hours."]}}